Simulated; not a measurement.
{"formula": "LiSn2As2", "space_group": "R-3m", "property": "relaxed structure and ground state", "method": {"name": "PBE0", "program": "dft", "in_general": "The crystal is relaxed with density functional theory in a plane-wave PAW code, using PBE0, a hybrid functional with a quarter of exact exchange, with spin. DFT starts from a learned potential's guess (PET-MAD or PET-OMat) where that lies near the starting structure, and from the starting structure too where the guess goes far. A few collinear magnetic orders are tried wherever a moment survives, and the relaxation keeps the starting symmetry unless such an order lowers it. All this is at 0 K, for perfectly ordered crystals, without zero-point energy, spin–orbit coupling, a Hubbard U or long-range dispersion forces. Here r²SCAN relaxes each crystal first and searches its magnetic orders. PBE0 then relaxes it again on a coarser k-mesh, and its energy is corrected to the usual mesh by the change that r²SCAN shows between the two. In HSE06, where we tested it, that leaves an error of about 2 meV per atom in an insulator, and up to 20 in a metal. Where both functionals give a crystal no moments and a gap of over 0.15 eV, and r²SCAN shows that the coarser mesh displaces its structure, that is corrected in the same way.", "caveats": ["The real crystal has Sn in place of some of this Li. This is the ideal LiSn₂As₂."]}, "notes": ["PBE0 began from r²SCAN's result, and ran on a coarser k-mesh. Its energy is corrected to the usual mesh by the change that r²SCAN shows between the two, which in a metal leaves it uncertain by 5 to 20 meV per atom."], "structure": {"cell": {"a": 3.968, "c": 26.147}, "sites": [["Li", "3a", 0, 0, 0], ["Sn", "6c", 0, 0, 0.2135], ["As", "6c", 0, 0, 0.4004]], "relaxed_in": "PBE0", "starting_structure": "a calculated one, made by putting other elements into a structure from the Materials Project or the Crystallography Open Database and relaxing it with the learned potential PET-OMat", "before_relaxation": {"space_group": "R-3m", "cell": {"a": 4.015, "c": 26.041}, "sites": [["Li", "3a", 0, 0, 0], ["Sn", "6c", 0, 0, 0.2144], ["As", "6c", 0, 0, 0.3977]]}}, "values": {"volume_Å3_per_atom": 23.77, "density_g_per_cm3": 5.51, "formation_energy_eV_per_atom": -0.247, "band_gap_eV": 0.0, "magnetic_order": "none"}, "notes_on_the_results": {"notes": ["Relaxed LiSn₂As₂: space group R-3m, 5 atoms in the primitive cell, 23.77 Å³ per atom, 5.51 g/cm³", "Neighbours: Li has 6 As at 2.89 Å [LiAs₆ octahedron, angles 87 to 93°]. Sn has 3 As at 2.67 Å and 3 Sn at 3.35 Å. As has 3 Sn at 2.67 Å and 3 Li at 2.89 Å. The shortest Li–Sn distance is 3.88 Å and Li–Li 3.97 Å.", "The strongest bonds, judged by their lengths, form layers, and the shortest contact between those is Sn–Sn at 3.35 Å.", "Formation energy: −0.247 eV per atom, from bcc Li (space group Im-3m), grey Sn (space group Fd-3m) and grey As (space group R-3m).", "Magnetism: no moments.", "r²SCAN had relaxed the crystal to 23.77 Å³ per atom.", "Band gap (PBE0): none, so it is a metal."]}, "run_times": {"this_calculation": ["The learned potential PET-MAD, first guess at the structure, which DFT may not use (5 atoms): 10 s on 4 vCPUs (Intel Xeon).", "r²SCAN single point, 5 runs (5 atoms): from 4 s (100 k-points, spin-polarised) to 7 s (800 k-points) on 4 vCPUs (AMD EPYC), summing to 26 s.", "r²SCAN relaxation (5 atoms, 392 k-points, 9 steps): 13 s on 4 vCPUs (AMD EPYC).", "r²SCAN relaxation (5 atoms, 800 k-points, 5 steps): 11 s on 16 vCPUs (Intel Xeon).", "PBE0 relaxation (5 atoms, 100 k-points, 8 steps): 2.8 min on 16 vCPUs (Intel Xeon).", "Together these used 52 vCPU-minutes."]}}